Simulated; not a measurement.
{"title": "Co-reactant's ligand exchange, on α-cristobalite SiO₂(101) with 4.9 single silanols per nm²: first SiH(NMe₂)₃ binds at O–H and loses NMe₂ as HNMe₂; and in this step glycol replaces the grafted group's NMe₂ with OCH₂CH₂OH, releasing HNMe₂", "sort": "co-reactant's ligand exchange", "process": "Steps of this sort occur in a co-reactant's half-cycle of atomic layer deposition. These molecules and this surface are one of many combinations that were calculated for comparison, and need not be a working process.", "equation": "O–SiH(NMe₂)₂* + glycol → O–SiH(NMe₂)(OCH₂CH₂OH)* + HNMe₂", "notation": "A star marks what is bound to the surface. The atoms before a grafted atom count the surface's hydrogens that its ligands have taken, and it may be bonded to more. NMe₂ is dimethylamido.", "surface": "α-cristobalite SiO₂(101) with 4.9 single silanols per nm², carrying the product of O–H* + SiH(NMe₂)₃ → O–SiH(NMe₂)₂* + HNMe₂. Its Si atom is bonded to one O of the face's own", "molecules": ["SiH(NMe₂)₃, tris(dimethylamino)silane (3DMAS)", "glycol, ethylene glycol", "HNMe₂, dimethylamine"], "series": [{"series": "on α-cristobalite SiO₂(101) with 4.9 single silanols per nm²: first SiH(NMe₂)₃ binds at O–H and loses NMe₂ as HNMe₂; and in this step HY replaces the grafted group's NMe₂ with Y, releasing HNMe₂", "what_changes": "the molecule HY", "here": "glycol"}], "method": {"slab": "The slab was cut from the bulk crystal, with two sheets of tetrahedra. Its lowest layers are held at the bulk's places, and their cut bonds are capped with H. Its top was annealed with the learned potential PET-MAD-S 1.6, and r²SCAN+rVV10 then chose among several forms. The cell has r²SCAN+rVV10's own lattice constants. For this record DFT relaxed all but the 40 held atoms of the slab's 131 (Si₃₃C₄H₂₈N₂O₆₄), in a periodic cell of 12.86 by 12.86 Å at 99° (1.63 nm²) that is 25 Å high. Any DFT that went into making the slab beforehand, as for its lattice constants, was done in our DFT code, another plane-wave PAW code.", "dft": "Plane-wave PAW DFT in VASP 6.6.1, with a cutoff of 500 eV, the Γ point alone, Gaussian smearing of 0.01 eV and a dipole correction. Each gas is one molecule in a box, at the same cutoff. The PAW datasets are VASP's C_GW_new, H_GW, N_GW_new, O_GW_new and Si, whose projectors are applied in real space on slabs. Structures were converged on r²SCAN+rVV10's own forces, to 0.03 eV/Å unless a doubt says otherwise, by our optimiser, in which a learned potential only chooses the next point. Each energy is then a single point from a fresh start, with its total moment held at a whole number. Where a closed shell on a slab had orbitals that polarise easily, or a narrow gap, a start with opposed moments was tried too, and a triplet if that won, if the gap was narrow or, in r²SCAN+rVV10, if one atom had filled and empty levels close together. A molecule with a small gap was tried at other total moments. Other methods began from r²SCAN+rVV10's moments, and on a slab kept an open shell's total. The lowest state is given, and that search can miss a lower one. The values in HSE06-D3(BJ), rev-vdW-DF2 and RPBE are such single points on r²SCAN+rVV10's structures, and not those methods' own minima or saddles. RPBE has no dispersion term, so can put a state that dispersion binds, as it does a large adsorbed molecule, far too high. Short launches in RPBE start each run, seed its spins, and print the charges of r²SCAN+rVV10's orbitals, which they then hold still. Their energies and forces, of which VASP can warn, aren't used.", "search": "Paths were searched with the potential PET-MAD (PET-MAD-S 1.6, learned from r²SCAN without spin), with D3(BJ) added. From 6 choices of reacting atoms it relaxed 224 poses with the bonds half made, tried to climb from 32 of them to saddles, and drove the bonds from 20 other starts, and found 38 paths, repeats included. The choices were of these sorts: at the grafted Si, with the molecule's hydrogen going straight to the NMe₂; at the grafted Si, with the molecule's proton passed on by an OH bonded to one Si. A second learned potential made 189 further searches for saddles and relaxed 200 poses of the adsorbed gas. 6 of the lowest paths were then tried in DFT. The record gives one that runs downhill from the gas if there is one, and otherwise the lowest, preferring those without side reactions. Each saddle has a negative curvature in DFT, and was followed down on both sides. A lower path, or another reaction altogether, may exist. Any barrier between the gas and the path's start wasn't searched for in DFT.", "clusters": "A value “on a cluster” is the slab's in HSE06-D3(BJ), plus the named method's less HSE06-D3(BJ)'s on C4H20N2O4Si2, which is cut from each structure around the reacting atoms, with H on its 6 cut bonds. A gas is its own cluster. Those runs are PySCF's, all-electron and scalar-relativistic (X2C), with density fitting and no counterpoise correction. The functionals are in x2c-TZVPPall with added diffuse functions, and the VV10 and rVV10 terms are evaluated on densities that were converged without them. Whatever the cluster leaves out, such as most of a molecule's binding by dispersion, stays the hybrid's. As a test of the cut, the change from r²SCAN+rVV10 to HSE06-D3(BJ) in the barrier differs by 0.03 eV between cluster and slab, or 4% of that value. In six other cases, ωB97M-V's values on a cluster lay a mean 0.07 eV (6%) from its values on the whole slab in our DFT code, mostly binding more, and 0.19 eV (25%) for one adsorption.", "zero_point_terms": "They are harmonic, from the vibrations of 13 atoms at and around the reacting bonds, with all the others held. Each is for r²SCAN+rVV10's own states, and needn't suit a method whose value is between others. None is given for a value whose free molecule isn't wholly among those atoms. DFT's are from central differences of 0.03 Å, which soften the turning of an X–H, so that a free H₂'s or HF's reads up to about 200i cm⁻¹. "}, "known_errors": ["This sort of step missed our check against measurements. Against 4 measured apparent activation energies, of silanes with silica's OH and of water with Al–CH₃, with zero-point terms added, r²SCAN+rVV10 was off by 0.27 eV on average (31% of their mean size), and too low in 2. On the same structures the error was 0.26 eV (30%) in HSE06-D3(BJ), 0.28 eV (33%) in rev-vdW-DF2, 0.48 eV (56%) in RPBE. Of 5 differences over 0.3 eV between those cases, r²SCAN+rVV10 had the right sign in 3, and was off by 0.45 eV (55%) on average. One reference was measured in supercritical CO₂, and one is our slope through two measured rates. No barrier of a metal precursor, or on a nitride, was checked. As a rough test of energies, one molecule's ligand exchanges in r²SCAN+rVV10 released this share of a whole cycle's measured heat, which includes the film's condensation: 72% for Al₂O₃. These checks, and any counts of repeated searches, are from calculations in our DFT code, another code. On our DFT code's structures for 81 cases, VASP's barriers and energies differed from that code's by a mean 0.016 eV in r²SCAN+rVV10 (1.4% of their mean size), by 0.009 eV or less in HSE06-D3(BJ) and RPBE (under 1%), and by 0.031 eV in rev-vdW-DF2 (3%). In the 38 quickest of 64 cases that were repeated whole, r²SCAN+rVV10's values differed by a median 0.013 eV (1%). But three of those searches ended with another path or site, and had values up to fourfold, or 1.5 eV, apart.", "In 97 random steps of this kind, searched with one potential, a second search with twice the tries found a path more than 0.1 eV lower, or one with no barrier, in 16, where barriers averaged 0.9 eV. Three slower ones hadn't ended, and neither search can find a mechanism that wasn't among its routes.", "In our DFT code, a finer k-mesh moved barriers and reaction energies by under 0.01 eV on average (under 1%), and by 0.17 eV at most.", "Energies are electronic ones, extrapolated to no smearing, with no zero-point, thermal or entropy terms and no spin–orbit coupling. They hold for this slab and coverage, and the slab's size wasn't varied for this case."], "reacting_bonds": {"site_and_mechanism": "at the grafted Si, with the molecule's proton passed on by an OH bonded to one Si", "bonds_to_form": ["Si112–O132", "H136–O105", "H109–N124"], "bonds_to_break": ["O132–H136", "O105–H109"], "bonds_free_to_break_or_stay": ["Si112–N124"]}, "outcome": "Two saddles were found on the path.", "values": [{"quantity": "barrier", "definition": "The energy of saddle 2 less that of the adsorbed complex. It's the path's largest rise from a minimum to a later saddle. The path itself starts 0.37 eV above the latter, and no barrier between those two was calculated.", "eV": {"r²SCAN+rVV10": 0.83, "HSE06-D3(BJ)": 0.97, "rev-vdW-DF2": 0.8, "RPBE": 1.25, "ωB97M-V on a cluster": 0.94}, "agreement": "The slab's 3 methods with dispersion span 0.17 eV, or 20% of r²SCAN+rVV10's value.", "zero_point_term_to_add_eV": {"r²SCAN+rVV10": -0.01}}, {"quantity": "saddle's energy from the gas", "definition": "The energy of saddle 2 less that of the reactants apart. It's negative where the saddle lies below the gas's level.", "eV": {"r²SCAN+rVV10": -0.26, "HSE06-D3(BJ)": -0.05, "rev-vdW-DF2": -0.21, "RPBE": 0.93, "ωB97M-V on a cluster": -0.04}, "agreement": "The slab's 3 methods with dispersion agree on the sign, and span 0.21 eV, or 81% of r²SCAN+rVV10's value. RPBE, without dispersion, has the opposite sign to r²SCAN+rVV10."}, {"quantity": "reverse barrier", "definition": "The energy of saddle 2 less that of the path's end. It's the largest such rise on the way back from the path's end.", "eV": {"r²SCAN+rVV10": 1.13, "HSE06-D3(BJ)": 1.29, "rev-vdW-DF2": 1.08, "RPBE": 1.59, "ωB97M-V on a cluster": 1.26}, "agreement": "The slab's 3 methods with dispersion span 0.21 eV, or 19% of r²SCAN+rVV10's value.", "zero_point_term_to_add_eV": {"r²SCAN+rVV10": -0.04}}, {"quantity": "adsorption energy", "definition": "The energy of the adsorbed complex less that of the reactants apart. It's negative where the gas binds, before it reacts. Only places near the reacting sites were searched.", "eV": {"r²SCAN+rVV10": -1.09, "HSE06-D3(BJ)": -1.02, "rev-vdW-DF2": -1.01, "RPBE": -0.32, "ωB97M-V on a cluster": -0.98}, "agreement": "The slab's 3 methods with dispersion agree on the sign, and span 0.08 eV, or 7% of r²SCAN+rVV10's value. RPBE, without dispersion, has the same sign as r²SCAN+rVV10."}, {"quantity": "reaction energy", "definition": "The energy of the products apart less that of the reactants apart. It's negative where the step releases energy. The surface after was relaxed from this path's end, and may not be in its lowest form.", "eV": {"r²SCAN+rVV10": -0.59, "HSE06-D3(BJ)": -0.53, "rev-vdW-DF2": -0.51, "RPBE": -0.53, "ωB97M-V on a cluster": -0.56}, "agreement": "The slab's 3 methods with dispersion agree on the sign, and span 0.08 eV, or 14% of r²SCAN+rVV10's value. RPBE, without dispersion, has the same sign as r²SCAN+rVV10."}, {"quantity": "reaction energy to the lowest product found", "definition": "The same equation's energy, to the lowest product of a separate search over sites and conformers, which a learned potential proposed and DFT relaxed. No path to that product was calculated. This case's series take this value. Its route or site, before it relaxed: at the grafted Si, with the molecule's proton passed on by an OH bonded to one Si. In it O98 is bonded to H136 and Si74; Si112 is bonded to H113, O104, O132 and N124; O132 is bonded to C133 and Si112; H136 is bonded to O98.", "eV": {"r²SCAN+rVV10": -0.97, "HSE06-D3(BJ)": -0.91, "rev-vdW-DF2": -0.86, "RPBE": -0.75}, "agreement": "The slab's 3 methods with dispersion agree on the sign, and span 0.11 eV, or 11% of r²SCAN+rVV10's value. RPBE, without dispersion, has the same sign as r²SCAN+rVV10."}, {"quantity": "reaction energy before anything leaves", "definition": "The energy of the path's end less that of the reactants apart.", "eV": {"r²SCAN+rVV10": -1.39, "HSE06-D3(BJ)": -1.33, "rev-vdW-DF2": -1.29, "RPBE": -0.66, "ωB97M-V on a cluster": -1.31}, "agreement": "The slab's 3 methods with dispersion agree on the sign, and span 0.10 eV, or 7% of r²SCAN+rVV10's value. RPBE, without dispersion, has the same sign as r²SCAN+rVV10."}, {"quantity": "desorption energy of what leaves", "definition": "The energy of the products apart less that of the path's end. It includes the surface's relaxation afterwards, and no barrier to it was searched for.", "eV": {"r²SCAN+rVV10": 0.79, "HSE06-D3(BJ)": 0.8, "rev-vdW-DF2": 0.79, "RPBE": 0.12, "ωB97M-V on a cluster": 0.75}, "agreement": "The slab's 3 methods with dispersion agree on the sign, and span 0.01 eV, or 1% of r²SCAN+rVV10's value. RPBE, without dispersion, has the same sign as r²SCAN+rVV10."}], "notes": ["Where two minima follow each other on the path, the saddle between them wasn't located. They can differ in conformation or in bonding.", "No rate is given, since the barrier or the vibrations that were calculated don't support one.", "HSE06-D3(BJ)'s exact exchange is on VASP's coarser grid (PRECFOCK = Fast). "], "states": {"about": "All of these are r²SCAN+rVV10's, unless a key names another method. An atom's number is its place in the cell, and a bonded neighbour is any atom within about 1.3 times the sum of the covalent radii, which at a saddle can be a mere contact. Energies count from the surface before the step, with any arriving gas far away. An imaginary wavenumber is from DFT's curvature along a direction that the optimiser's model gave, so its size is roughly a lower limit. Stiff vibrations are the harmonic ones above 1300 cm⁻¹, of the atoms around the reacting bonds alone. A slab's gap and edges are those of the whole thin slab at its k-points, surface states and underside included, so they aren't the material's own. Where a molecule has no bound empty level, its LUMO is a state of its box. The dipole is the whole cell's, and is positive where its positive end is on top. Bader's charges are from VASP's smooth valence density, in basins that critic2 found, and in tests lay up to 0.23 e from those of our DFT code (about 6% of Si's, and 10% of H's). ", "in_order": [{"state": "the surface before the step", "is": "a minimum", "lengths_Å": {"H109–N124": 4.12, "O105–H109": 0.98, "Si112–N124": 1.69}, "stiff_vibrations_per_cm": [2229, 3575], "bonded_neighbours_Å": {"O105": "H109 0.98, Si82 1.63", "H109": "O105 0.98", "Si112": "H113 1.48, O104 1.63, N124 1.69, N115 1.76", "N124": "C123 1.45, C125 1.45, Si112 1.69"}, "bader_charges_e": {"O105": -1.5, "H109": 0.69, "Si112": 3.01, "N124": -1.58}, "gap_eV": {"r²SCAN+rVV10": 4.43, "HSE06-D3(BJ)": 5.27}, "band_edges_from_the_vacuum_eV": {"r²SCAN+rVV10": {"highest_filled": -5.45, "lowest_empty": -1.02}, "HSE06-D3(BJ)": {"highest_filled": -6.13, "lowest_empty": -0.86}}, "dipole_e_Å": 0.43}, {"state": "the arriving gas", "is": "a molecule of C₂H₆O₂", "lengths_Å": {"O132–H136": 0.96}, "stiff_vibrations_per_cm": [1385, 3751], "bonded_neighbours_Å": {"O132": "H136 0.96, C133 1.42", "H136": "O132 0.96"}, "bader_charges_e": {"O132": -1.19, "H136": 0.64}, "homo_lumo_gap_eV": {"r²SCAN+rVV10": 6.16, "HSE06-D3(BJ)": 6.82}}, {"state": "the adsorbed complex", "is": "a minimum off the path, the lowest that was found with the gas whole, which may lie at another site", "energy_eV": -1.09, "lengths_Å": {"O132–H136": 1.01, "H136–N115": 1.72, "O135–H103": 1.7}, "stiff_vibrations_per_cm": [1506, 2229, 2807, 3586], "bonded_neighbours_Å": {"H103": "O100 0.99", "N115": "C116 1.46, C114 1.47, Si112 1.75", "O132": "H136 1.01, C133 1.44", "O135": "H141 0.98, C134 1.43", "H136": "O132 1.01"}, "bader_charges_e": {"H103": 0.68, "N115": -1.49, "O132": -1.22, "O135": -1.2, "H136": 0.64, "sum over the atoms from the gas": -0.01}, "gap_eV": {"r²SCAN+rVV10": 4.66, "HSE06-D3(BJ)": 5.39}, "dipole_e_Å": 0.76}, {"state": "the path's start", "is": "a minimum", "energy_eV": -0.72, "lengths_Å": {"Si112–O132": 4.03, "H136–O105": 3.82, "H109–N124": 1.83, "O132–H136": 0.97, "O105–H109": 1.0, "Si112–N124": 1.77}}, {"state": "saddle 1", "is": "a saddle", "energy_eV": -0.51, "lengths_Å": {"Si112–O132": 3.73, "H136–O105": 3.14, "H109–N124": 1.24, "O132–H136": 0.97, "O105–H109": 1.29, "Si112–N124": 1.83}, "angles_deg": {"H136–O132–Si112": 76, "N124–Si112–O132": 66, "O132–H136–O105": 104, "H109–O105–H136": 68, "O105–H109–N124": 164, "Si112–N124–H109": 126}, "imaginary_wavenumber_per_cm": 690, "stiff_vibrations_per_cm": [1429, 1507, 1551, 2219, 3600], "bonded_neighbours_Å": {"O105": "Si82 1.59", "H109": "N124 1.24", "Si112": "H113 1.48, O104 1.62, N115 1.69, N124 1.83", "N124": "H109 1.24, C123 1.49, C125 1.49, Si112 1.83", "O132": "H136 0.97, C133 1.42", "H136": "O132 0.97"}, "bader_charges_e": {"O105": -1.5, "H109": 0.58, "Si112": 3.0, "N124": -1.43, "O132": -1.23, "H136": 0.66}, "gap_eV": {"r²SCAN+rVV10": 4.82, "HSE06-D3(BJ)": 5.63}, "dipole_e_Å": 0.6}, {"state": "intermediate 1", "is": "a minimum", "energy_eV": -0.55, "lengths_Å": {"Si112–O132": 3.7, "H136–O105": 3.04, "H109–N124": 1.09, "O132–H136": 0.97, "O105–H109": 1.59, "Si112–N124": 1.86}}, {"state": "intermediate 2", "is": "a minimum", "energy_eV": -0.71, "lengths_Å": {"Si112–O132": 3.43, "H136–O105": 1.49, "H109–N124": 1.04, "O132–H136": 1.02, "O105–H109": 2.02, "Si112–N124": 1.89}}, {"state": "saddle 2", "is": "a saddle", "energy_eV": -0.26, "lengths_Å": {"Si112–O132": 2.18, "H136–O105": 1.32, "H109–N124": 1.03, "O132–H136": 1.11, "O105–H109": 1.93, "Si112–N124": 1.97}, "angles_deg": {"H136–O132–Si112": 116, "N124–Si112–O132": 76, "O132–H136–O105": 172, "H109–O105–H136": 64, "O105–H109–N124": 150, "Si112–N124–H109": 113}, "stiff_vibrations_per_cm": [1340, 1435, 1516, 1630, 2138, 3218], "bonded_neighbours_Å": {"O105": "Si82 1.59", "H109": "N124 1.03", "Si112": "H113 1.49, O104 1.63, O132 2.18, N115 1.71, N124 1.97", "N124": "H109 1.03, C125 1.48, C123 1.48, Si112 1.97", "O132": "H136 1.11, C133 1.46, Si112 2.18", "H136": "O132 1.11"}, "bader_charges_e": {"O105": -1.52, "H109": 0.52, "Si112": 3.0, "N124": -1.37, "O132": -1.26, "H136": 0.66}, "gap_eV": {"r²SCAN+rVV10": 4.7, "HSE06-D3(BJ)": 5.4}, "dipole_e_Å": 0.77}, {"state": "the path's end", "is": "a minimum", "energy_eV": -1.39, "lengths_Å": {"Si112–O132": 1.66, "H136–O105": 1.04, "H109–N124": 1.02, "O132–H136": 3.02, "O105–H109": 2.92, "Si112–N124": 4.44}, "stiff_vibrations_per_cm": [1369, 1469, 2254, 2456, 3468], "bonded_neighbours_Å": {"O105": "H136 1.04, Si82 1.61", "H109": "N124 1.02", "Si112": "H113 1.47, O104 1.63, O132 1.66, N115 1.69", "N124": "H109 1.02, C125 1.46, C123 1.46", "O132": "C133 1.45, Si112 1.66", "H136": "O105 1.04"}, "bader_charges_e": {"O105": -1.51, "H109": 0.44, "Si112": 3.05, "N124": -1.16, "O132": -1.38, "H136": 0.66}, "gap_eV": {"r²SCAN+rVV10": 4.5, "HSE06-D3(BJ)": 5.34}, "dipole_e_Å": 0.58}, {"state": "the surface after the step", "is": "a minimum", "lengths_Å": {"Si112–O132": 1.68, "H136–O105": 0.97, "O132–H136": 2.08}, "stiff_vibrations_per_cm": [2259, 3647], "bonded_neighbours_Å": {"O105": "H136 0.97, Si82 1.63", "Si112": "H113 1.47, O104 1.63, O132 1.68, N115 1.69", "O132": "C133 1.46, Si112 1.68", "H136": "O105 0.97"}, "bader_charges_e": {"O105": -1.46, "Si112": 3.04, "O132": -1.38, "H136": 0.66}, "gap_eV": {"r²SCAN+rVV10": 4.65, "HSE06-D3(BJ)": 5.53}, "band_edges_from_the_vacuum_eV": {"r²SCAN+rVV10": {"highest_filled": -5.6, "lowest_empty": -0.95}, "HSE06-D3(BJ)": {"highest_filled": -6.3, "lowest_empty": -0.78}}, "dipole_e_Å": 0.46}, {"state": "the leaving gas", "is": "a molecule of C₂H₇N", "lengths_Å": {"H109–N124": 1.01}, "stiff_vibrations_per_cm": [1474, 3487], "bonded_neighbours_Å": {"H109": "N124 1.01", "N124": "H109 1.01, C125 1.45, C123 1.45"}, "bader_charges_e": {"H109": 0.39, "N124": -1.14}, "homo_lumo_gap_eV": {"r²SCAN+rVV10": 5.13, "HSE06-D3(BJ)": 5.61}}]}, "structures": {"about": "Positions in Å of the reacting groups and the atoms that hold them, with the vacuum along +z. The slab is periodic in its plane, so two bonded atoms may be printed a cell apart. The minima and saddles are r²SCAN+rVV10's."}, "run_times": ["search for the lowest product with the learned potential PET-MAD and D3(BJ), 2 runs (141 atoms): 870 to 885 s each on 16 vCPUs (AMD EPYC, Intel Xeon).", "first guesses at the step's saddles with the learned potential PET-MAD and D3(BJ), 2 runs (141 atoms): 560 to 659 s each on 16 vCPUs (AMD EPYC, Intel Xeon).", "relaxations with a learned potential, and not DFT, 3 runs (131 to 141 atoms): 34 to 60 s each on one shared H100.", "checks of the proposed structures with the learned potential PET-MAD and D3(BJ), 3 runs (141 atoms): 65 to 375 s each on 8 vCPUs (AMD EPYC, Intel Xeon).", "search for the step's paths with the learned potential PET-MAD and D3(BJ) (141 atoms): 4,195 s on 16 vCPUs (Intel Xeon).", "searches for saddles and their ends with a learned potential, and not DFT, 3 runs (141 atoms): 27 to 197 s each on one shared H100.", "single points of a molecule or a capped cluster in HSE06-D3(BJ), ωB97M-V, r²SCAN+rVV10, in a triple-zeta basis, in PySCF, 4 runs (10 to 22 atoms): 36 to 159 s each on 8 vCPUs (AMD EPYC).", "single points of a molecule or a capped cluster in HSE06-D3(BJ), ωB97M-V, r²SCAN+rVV10, in a triple-zeta basis, in PySCF, 4 runs (32 atoms): 201 to 270 s each on 16 vCPUs (AMD EPYC)."]}